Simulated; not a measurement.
{"formula": "Ca3P4", "space_group": "Fdd2", "property": "dielectric response", "method": {"name": "r²SCAN perturbation theory, at 0 K", "program": "dft", "known_error": "In our tests against measurements, in r²SCAN, electronic permittivities of main-group and closed-shell compounds were typically 4% too high (65 crystals), and static ones under 20 were 4% off (85, mostly measured at room temperature)."}, "notes": ["In our tests on crystals that have gaps under 1.5 eV and no Pb or Bi, the electronic permittivity was up to 40% off.", "The indices and the reflectance, at normal incidence, hold well below the gap and above the vibrations, and the polarisability is by Clausius and Mossotti's relation. A single permittivity is a mean over directions, and the single index and the reflectance follow from the mean electronic permittivity. The principal indices are listed lowest first, and the birefringence is their spread.", "Tensors have x along a and y in the plane of a and b, and a Born tensor is that of the atom at its site's listed position, with a row for each direction of the field. An element's sites are numbered in the structure's order.", "The listed frequencies are harmonic, at Γ and transverse, with each degenerate set given once. Stability away from Γ wasn't calculated.", "The static permittivity is for a cell that keeps its shape, so it leaves out any part from a piezoelectric strain."], "caution": "Some of these results are doubtful; see the notes after them.", "values": {"static_permittivity": 16.2, "electronic_permittivity": 9.52, "ionic_permittivity": 6.63, "refractive_index": 3.09, "principal_refractive_indices": [2.902, 3.001, 3.339], "birefringence": 0.437, "reflectance_below_the_gap": 0.261, "electronic_polarisability_Å3_per_formula_unit": 27.6, "static_permittivity_tensor": [[19.0, 0, 0], [0, 15.2, 0], [0, 0, 14.2]], "electronic_permittivity_tensor": [[11.1, 0, 0], [0, 9.0, 0], [0, 0, 8.42]], "born_charges_e": [{"site": "Ca1", "mean": 2.21, "tensor": [[1.61, -0.99, 0], [-0.31, 2.22, 0], [0, 0, 2.8]]}, {"site": "Ca2", "mean": 2.4, "tensor": [[2.59, 0.17, 0.36], [-0.32, 2.49, 0.27], [0.27, 0.38, 2.11]]}, {"site": "P1", "mean": -0.95, "tensor": [[-0.66, 0.79, -0.65], [0.24, -1.03, -0.79], [-0.51, -0.54, -1.16]]}, {"site": "P2", "mean": -2.55, "tensor": [[-2.74, 0.57, -0.89], [0.35, -2.57, 0.48], [-0.2, 0.1, -2.35]]}], "infrared_active_frequencies_cm-1": [114, 126, 131, 132, 137, 140, 147, 158, 160, 163, 169, 182, 188, 204, 209, 213, 215, 220, 229, 241, 251, 253, 267, 271, 275, 335, 410, 418, 423], "permittivity_that_each_adds": [0.01, 0.22, 0.27, 0.07, 0.16, 0.24, 0.02, 0.14, 0.16, 0.22, 0.68, 0.04, 0.19, 0.82, 0.0, 0.13, 0.04, 0.65, 0.24, 1.11, 0.0, 0.89, 0.0, 0.05, 0.03, 0.01, 0.08, 0.13, 0.03], "other_optical_frequencies_cm-1": [107, 136, 157, 211, 220, 231, 239, 272, 331, 418], "highest_polar_longitudinal_frequency_cm-1": 427}, "structure": {"cell": {"a": 13.7, "b": 16.463, "c": 5.55}, "sites": [["Ca", "8a", 0, 0, 0], ["Ca", "16b", 0, 0.168, 0.481], ["P", "16b", 0.0833, 0.4991, -0.0003], ["P", "16b", 0.088, 0.3283, 0.4908]], "relaxed_in": "r²SCAN", "starting_structure": "a guess, made by putting other elements into another crystal's structure, and relaxing or resizing it with learned potentials"}, "ground_state": {"method": "r²SCAN", "program": "dft", "energy_above_hull_meV_per_atom": 25, "magnetic_order": "none"}, "notes_on_the_results": {"notes": ["The k-mesh may be coarse for the vibrations. It wasn't refined further, since a small error in their forces would change the static permittivity by under 4%.", "The least direct gap is only 1.31 eV in r²SCAN, whose gaps are usually too narrow, so the electronic permittivity and the figures that grow with it may be too large. In our tests r²SCAN's ε∞ was 7% above measurement in GaAs, but 29% in Cu₂O, whose band edge has d states.", "Of the 6.63 that the ions add to the mean permittivity, 1.11 comes from the vibration at 241 cm⁻¹ (kinetic energy 53% P and 47% Ca), 0.89 from that at 253 cm⁻¹ (54% P and 46% Ca) and 0.82 from that at 204 cm⁻¹ (65% P and 35% Ca). The lowest vibration that adds 0.1 or more is at 126 cm⁻¹ (72% Ca and 28% P), and adds 0.22. The polar vibrations' mean frequency, weighted by what each adds and taken over inverse squares, is 190 cm⁻¹.", "The lowest optical vibration's kinetic energy is 52% Ca and 48% P, and the highest one's 98% P.", "The remaining notes are on the crystal's structure and ground state.", "At its size, the gap in r²SCAN is typically 20 to 40% too narrow, by our tests, and can be under half the real one."]}, "run_times": {"this_property": ["r²SCAN DFPT Γ-point phonons, permittivity and Born charges with their ground state (14 atoms, 81 k-points, further k-points of its own for the field's response): 55 s on 16 vCPUs (AMD EPYC)."]}}